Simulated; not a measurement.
{"formula": "CoIr3", "space_group": "P4/mmm", "property": "orbital make-up of the electronic states", "method": {"name": "r²SCAN, with Löwdin's projections of the states", "program": "our DFT code", "known_error": "In our tests on 61 crystals, our DFT code and VASP agreed within 0.05 eV on a centre and 1 point on a share nine times in ten, but another choice of orbitals often changes a share by 10 to 60% of itself, and typically moves a centre by 0.1 eV, or by 0.3 for an early metal's d and 0.7 for a metal's p."}, "notes": ["Our DFT code projects the states on free atoms' orbitals, made orthogonal by Löwdin's method, and our own script averages over energy, so counts and shares are approximate.", "A shell's centre is the mean energy of the middle 80% of its filled states, over all its element's atoms, and its marks are the means around their 10% and 90% points. Its count includes its share of the bonds, so a formally empty shell has one too.", "Energies are from the Fermi level, and states are counted down to −12 eV. A shell may have gaps between its marks, so its centre is a mean and needn't be a level. Weight in a distant band can pull a mark far out, and the centre too.", "Densities of states are of both spins, and are converged to about 5%, except beside narrow peaks and in dips. Those at the Fermi level are averaged over about 0.1 eV, so beside a steep edge they take in its tail.", "The rest of the states lies in shells that aren't named, such as most elements' outer s, or in no orbital, as between the atoms. Most metals' empty p shells aren't projected on, so their neighbours' counts and shares take in part of that weight.", "These states are calculated without spin–orbit coupling, which would split Ir 5d.", "The remaining notes are on the crystal's structure and ground state.", "r²SCAN puts the magnetic metals Cr, Fe and Co too low in energy beside many of their compounds, so one that has been made can seem unstable, most of all where that element is among its competing phases.", "r²SCAN can give a metal moments that are too large, or that the real one lacks, and can choose the wrong order."], "caution": "The crystal's structure or ground state is in some doubt; see the notes after the results.", "structure": {"cell": {"a": 2.698, "c": 7.382}, "sites": [["Co", "1a", 0, 0, 0], ["Ir", "1b", 0, 0, 0.5], ["Ir", "2h", 0.5, 0.5, 0.2401]], "relaxed_in": "r²SCAN", "starting_structure": "a calculated one from the Alexandria database"}, "values": {"filled_shells": {"Co 3d": {"electrons_per_atom": 7.7, "centre_eV": -2.73, "lower_mark_eV": -5.1, "upper_mark_eV": -0.6}, "Ir 5d": {"electrons_per_atom": 7.9, "centre_eV": -3.88, "lower_mark_eV": -6.9, "upper_mark_eV": -0.9}}, "states_at_the_fermi_level_per_eV_per_atom": 0.84, "mean_states_per_eV_per_atom_in_ranges_from_the_fermi_level": {"−1.5 to 0 eV": 1.1, "−0.3 to 0 eV": 0.86, "0 to 0.3 eV": 0.9, "0 to 1.5 eV": 1.07}, "shares_at_the_fermi_level_percent": {"Ir 5d": 63, "Co 3d": 32, "the rest": 5}, "states_at_the_fermi_level_per_eV_per_atom_of_its_element": {"Co 3d": 1.08, "Ir 5d": 0.7}}, "ground_state": {"method": "r²SCAN", "program": "our DFT code", "energy_above_hull_meV_per_atom": 30, "magnetic_order": "ferromagnetic"}, "notes_on_the_results": {"notes": ["Within 1.5 eV of the Fermi level the density of states, per eV and atom and averaged over about 0.1 eV, is highest (1.41) at +1.00 eV. Within 1.5 eV of the Fermi level it is lowest (0.58) at the upper end of that range.", "The remaining notes are on the crystal's structure and ground state.", "Another structure of this formula, one built by analogy with a form of NiIr₃, in space group I4/mmm, lies 27 meV per atom below the crystal."]}, "run_times": {"this_property": ["Our DFT code, r²SCAN single point with density of states (4 atoms, 845 k-points, 5,184-point k-mesh for the density of states, spin-polarised): 49 s on 4 vCPUs (AMD EPYC)."]}}